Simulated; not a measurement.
{"formula": "VNi2Zn", "space_group": "Fm-3m", "property": "relaxed structure and formation energy", "method": {"name": "r²SCAN", "program": "dft", "known_error": "On magnetic metals in our tests, it missed measured formation enthalpies by 0.08 eV per atom and volumes by 2% on average. Its competing phases and elements may have used any of our builds. Put on one zero, their energies agreed within 0.13 meV per atom in nine of ten, but about one magnetic run in fifty ended in another state."}, "notes": ["A learned potential took the relaxation's first steps, and DFT finished it. No distortion of lower symmetry was looked for, except any that an order of spins or orbitals brings, so the crystal may be unstable against one.", "The hull is built from a list of measured and predicted phases of these elements, in the same method. Most of those were relaxed by a learned potential and then loosely by DFT, which in a few left the potential's cell as it was.", "In our tests the cohesive energies of 22 transition metals missed by 0.4 eV per atom on average, and a compound carries its elements' errors in proportion.", "The states at the Fermi level are averaged over about 0.1 eV.", "The formation energy is relative to bcc V, ferromagnetic fcc Ni and hcp Zn.", "r²SCAN can give a metal moments that are too large, or that the real one lacks, and can choose the wrong order."], "caution": "Some of these results are doubtful; see the notes after them.", "values": {"formation_energy_eV_per_atom": -0.179, "energy_above_hull_meV_per_atom": 50, "cohesive_energy_eV_per_atom": 4.04, "band_gap_eV": 0.0, "states_at_fermi_level_per_eV_per_atom": 0.75, "unenhanced_sommerfeld_coefficient_mJ_per_K2_per_mol_of_atoms": 1.77, "density_g_per_cm3": 8.28, "volume_Å3_per_atom": 11.71, "magnetic_order": "ferromagnetic", "kind_of_order_is_decided_in_this_method": true, "net_moment_μB_per_formula_unit": 1.22, "dimensions_of_bonding": 3, "is_polar": false, "nearest_neighbours_Å": {"Ni–Zn": 2.48, "V–Ni": 2.48}, "neighbours": {"V": "8 Ni at 2.48 Å and 6 Zn at 2.86 Å", "Ni": "4 V at 2.48 Å, 4 Zn at 2.48 Å and 6 Ni at 2.86 Å", "Zn": "8 Ni at 2.48 Å and 6 V at 2.86 Å"}, "lowest_mixture_of_other_formulas": [{"formula": "NiZn", "space_group": "P4/mmm", "share_of_atoms": 0.5, "formation_energy_eV_per_atom": -0.254, "structure_is_from": "the Materials Project"}, {"formula": "V3Ni2", "space_group": "P2/m", "share_of_atoms": 0.312, "formation_energy_eV_per_atom": -0.192, "structure_is_from": "the Materials Project"}, {"formula": "VNi2", "space_group": "Immm", "share_of_atoms": 0.188, "formation_energy_eV_per_atom": -0.226, "structure_is_from": "the Materials Project"}], "energy_above_that_mixture_meV_per_atom": 50}, "structure": {"cell": {"a": 5.722}, "sites": [["V", "4a", 0, 0, 0], ["Ni", "8c", 0.25, 0.25, 0.25], ["Zn", "4b", 0.5, 0.5, 0.5]], "relaxed_in": "r²SCAN", "before_relaxation": {"source": "a calculated one from the Alexandria database", "space_group": "Fm-3m", "cell": {"a": 5.782}, "sites": [["V", "4a", 0, 0, 0], ["Ni", "8c", 0.25, 0.25, 0.25], ["Zn", "4b", 0.5, 0.5, 0.5]]}}, "notes_on_the_results": {"notes": ["In a separate calculation of its elastic constants at 0 K, a strain lowered the structure's energy, so it came out mechanically unstable. These values are for it undistorted.", "Another structure of this formula, one from Alexandria in space group P4/mmm, lies 45 meV per atom below the crystal. That structure has a formation energy of −0.224 eV per atom and 11.6 Å³ per atom, and is listed with 4 atoms in its primitive cell. On its own mesh of k-points, that structure's gap is zero in r²SCAN.", "The relaxed crystal is itself among the listed phases, one built by analogy with a form of VCo₂Zn."]}, "run_times": {"relaxation_and_ground_state": ["The learned potential PET-OMat, first guess at the structure, which DFT may not use (4 atoms): 5 s on 4 vCPUs (AMD EPYC).", "r²SCAN single point, 10 runs: from 2 s (4 atoms, 6×6×6 k-mesh, spin-polarised) to 8 s (8 atoms, 432 k-points, spin-polarised, light settings) on 4 vCPUs (AMD EPYC), summing to 45 s.", "r²SCAN single point, 2 runs (spin-polarised): 11 s (8 atoms, 2,916 k-points) and 13 s (16 atoms, 216 k-points, light settings) on 16 vCPUs.", "r²SCAN relaxation (4 atoms, 9×9×9 k-mesh, spin-polarised, 5 steps): 5 s on 4 vCPUs (AMD EPYC).", "r²SCAN relaxation, 2 runs (4 atoms, spin-polarised, 4 steps): 11 s (18×18×18 k-mesh) and 16 s (17×17×17 k-mesh) on 16 vCPUs (Intel Xeon).", "r²SCAN single point with band energies (4 atoms, 18×18×18 k-mesh, bands at 145 k-points, spin-polarised): 11 s on 4 vCPUs (AMD EPYC).", "Together these used 18 vCPU-minutes."]}}